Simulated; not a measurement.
{"material": "amorphous SiO₂/largely crystalline HfO₂ with an oxide layer of 50% Hg and 50% Zr", "family": "dipole layers between amorphous silica and largely crystalline hafnia", "design": {"dopant": "Zr", "codopant": "Hg", "share": 50}, "added_cations_1e14_per_cm2": {"Hg": 3.63, "Zr": 3.63}, "method": "Learned potentials made this structure. NEP89 quenched the two films, and PET-MAD relaxed them, and then, with every mass set to 25 u, melted the middle of the stack at 5000 K, held it at 3200 K for 4.5 ps, cooled it to 1400 K in 9 ps and then to 100 K, and relaxed it. r²SCAN at 500 eV (PAW, Γ point, dipole correction) then relaxed it for up to 12 steps, towards 0.12 eV/Å. Atoms tagged 0 stayed where the potentials put them, and those tagged 2 moved as one body. The undoped stacks' and crystalline oxides' values were calculated beforehand in the DFT code, with the same PAW files. A threshold shift is the vacuum step of a blank, which is the same stack with a layer of HfO₂, less this stack's.", "check_against_measurements": "This method missed its check: for six elements, differences between mean shifts were 0.32 V off, where 0.25 was allowed and predicting no change gives 0.44. That supports a large change's direction, and not its size. The other quantities are unchecked. No measured shift was compared for Hg. No measured shift was compared for Zr.", "limits": "There is no silicon channel, gate metal or fixed charge, and the layer was put at the interface by hand. The potentials have no explicit long-range electrostatics. PET-MAD's energies favour large dipoles more than r²SCAN's do, so it probably exaggerates differences between layers. The slab's free faces can set its gap. The melt's height is fixed by an assumed volume for each oxide, which the added thickness mostly repeats.", "note": "This is one small glass. Its step scatters from glass to glass by 0.6 to 1.2 V, depending on the layer, so only the mean of many is a prediction. A state's shares are as the DFT code divides it among the atoms, and another division would give other shares.", "zero_of_the_shifts": "The blank only adds HfO₂ to HfO₂, which should shift nothing, yet its vacuum step lies 0.26 ± 0.05 V from that of the stack with no layer, for an unknown cause. So the zero of these shifts is unsure by about that much, and those from the blank were mostly more negative than the measured ones.", "left_out_of_the_mean_because": "the gap was under 0.2 eV", "r2SCAN": {"vacuum_step_hafnia_less_silica_eV": -0.759, "slab_gap_eV": 0.043, "highest_filled_state_shares": {"Si": 0.01, "O": 0.94, "Hf": 0.03, "Hg": 0.01, "Zr": 0.0}, "lowest_empty_state_shares": {"Si": 0.0, "O": 0.95, "Hf": 0.04, "Hg": 0.0, "Zr": 0.0}, "threshold_shift_V": -1.642, "largest_force_left_eV_per_angstrom": 0.086, "dopants": {"Hg": {"effective_coordination_number": 3.97, "oxygen_bond_angstrom": 2.359, "share_of_its_oxygens_on_Si": 0.83, "share_of_its_oxygens_on_Hf": 0.28}, "Zr": {"effective_coordination_number": 5.21, "oxygen_bond_angstrom": 2.069, "share_of_its_oxygens_on_Si": 0.3, "share_of_its_oxygens_on_Hf": 0.75}}, "Si_O_Si_bridges": 40, "oxygens_on_one_Si": 16, "O_O_bonds": 0}, "structure_from_the_learned_potentials": {"cell_angstrom": [10.5, 10.5, 29.0], "elements": "Si O O O O O Si Si Si O O Si O O O O Si O Si O O Si Si O O O Si O O Si O O Si Si O Si O Si O O Si Si Si O O O O O Si O O O O O O O O O Si O O O Si O Si O Si O O O Si O Hf Hf Hf O O O O O O O O O O O O Hf Hf Hf O O Hf Hf Hf O Hf Hf O Hf Hf O O O O O Hf O O O Hf Hf O Hf O O O Hf O Hf O O O O O O O O Hf O O O O O O Hf Hf Hf O Hf O O O O Hg O Zr O Zr O O O O Hg O Zr Hg O Zr O O O Hg O", "tags": "11100010111010010101100000010100011110001100100101010010101101101001010122221122211221111112112221212121112211112111221221111222221221212221112211111111111111111111", "positions_angstrom": [[9.745, 6.437, 10.913], [9.177, 5.451, 9.749], [4.814, 9.917, 10.012], [1.648, 9.165, 5.581], [3.771, 7.743, 5.203], [7.476, 1.032, 5.844], [3.653, 3.845, 12.262], [8.667, 5.42, 8.257], [7.884, 4.343, 11.994], [5.293, 0.187, 12.369], [0.838, 8.126, 15.029], [5.131, 8.196, 5.99], [0.643, 1.141, 13.193], [7.151, 5.95, 8.137], [3.136, 3.356, 7.146], [9.442, 8.043, 10.786], [9.757, 3.975, 6.235], [8.885, 5.704, 12.084], [4.71, 3.02, 7.118], [4.7, 3.071, 11.263], [1.97, 4.496, 9.233], [0.182, 9.459, 6.197], [2.316, 7.725, 5.899], [6.136, 0.165, 7.866], [9.752, 8.157, 5.86], [8.655, 4.036, 7.423], [6.038, 0.501, 6.307], [2.741, 0.561, 11.533], [9.465, 2.635, 5.43], [2.269, 5.724, 10.307], [4.958, 1.707, 6.18], [1.26, 6.576, 5.48], [10.224, 6.617, 6.045], [4.069, 10.12, 11.49], [4.234, 4.135, 13.727], [5.858, 2.874, 10.151], [7.597, 4.22, 15.239], [5.891, 5.716, 7.148], [1.317, 1.88, 8.448], [0.708, 3.971, 6.952], [6.266, 0.011, 9.48], [1.845, 7.722, 16.276], [0.189, 0.71, 8.607], [9.818, 6.382, 7.616], [8.735, 10.245, 12.2], [0.458, 9.828, 7.773], [9.933, 0.17, 5.481], [6.577, 1.433, 10.197], [9.016, 1.282, 6.198], [2.298, 2.983, 12.374], [6.062, 6.858, 5.974], [10.148, 0.138, 10.037], [9.345, 1.273, 7.818], [4.539, 5.926, 8.04], [3.165, 7.028, 9.787], [2.402, 7.455, 7.51], [7.097, 1.804, 14.05], [9.585, 5.311, 5.307], [2.194, 1.428, 12.86], [3.232, 5.224, 11.504], [4.741, 8.423, 7.561], [3.576, 8.67, 12.09], [10.313, 5.754, 19.06], [5.104, 2.772, 8.663], [8.991, 9.644, 10.725], [5.697, 9.625, 5.484], [1.774, 3.389, 8.017], [0.865, 6.267, 10.925], [5.662, 4.224, 6.549], [4.449, 1.81, 18.257], [3.788, 7.325, 8.316], [7.584, 9.609, 9.852], [4.393, 4.398, 23.357], [7.894, 9.651, 23.375], [6.143, 1.734, 22.26], [7.893, 0.619, 21.983], [3.998, 4.838, 19.07], [1.339, 0.408, 16.646], [6.145, 8.357, 23.744], [4.394, 3.146, 21.772], [7.897, 8.4, 21.79], [2.148, 2.868, 17.729], [5.86, 6.895, 14.996], [6.141, 5.546, 23.79], [6.14, 0.3, 23.796], [3.297, 8.311, 15.772], [6.088, 9.597, 19.801], [0.983, 8.837, 19.603], [5.754, 4.973, 14.749], [4.54, 3.078, 19.784], [6.055, 7.074, 20.119], [4.393, 0.618, 21.975], [5.972, 5.557, 18.471], [0.707, 2.922, 19.448], [4.393, 9.653, 23.372], [0.893, 0.62, 21.976], [0.893, 4.4, 23.362], [7.949, 3.041, 19.512], [4.396, 8.398, 21.789], [5.998, 0.479, 18.322], [7.892, 4.398, 23.361], [10.124, 6.272, 17.54], [2.643, 0.303, 23.793], [1.267, 4.957, 19.042], [7.856, 1.292, 18.03], [7.211, 3.816, 17.754], [2.645, 6.988, 22.269], [9.64, 3.106, 23.736], [9.545, 1.968, 20.255], [9.983, 2.603, 17.808], [2.659, 0.746, 18.099], [10.047, 0.626, 17.48], [9.646, 8.359, 23.746], [7.674, 8.381, 19.141], [9.472, 9.408, 18.781], [5.745, 9.542, 14.732], [7.894, 5.874, 21.977], [9.642, 1.737, 22.264], [2.791, 9.861, 19.715], [9.645, 6.99, 22.27], [2.645, 5.547, 23.79], [7.513, 6.744, 18.032], [5.867, 1.325, 16.242], [10.036, 7.08, 20.009], [0.838, 0.656, 19.084], [2.644, 3.107, 23.728], [0.889, 3.146, 21.778], [9.644, 0.302, 23.797], [2.643, 1.736, 22.259], [7.893, 3.147, 21.775], [4.306, 9.819, 17.738], [9.643, 5.547, 23.79], [0.895, 5.871, 21.976], [2.584, 7.389, 20.17], [0.894, 8.397, 21.788], [5.312, 0.892, 14.276], [0.893, 9.653, 23.371], [6.144, 6.989, 22.269], [6.142, 3.105, 23.729], [4.28, 8.407, 19.612], [2.646, 2.207, 20.155], [6.291, 4.304, 20.004], [4.395, 5.872, 21.972], [2.643, 8.359, 23.742], [8.872, 5.337, 16.355], [1.452, 8.3, 17.753], [2.852, 4.704, 17.448], [6.646, 4.816, 12.885], [7.586, 2.331, 16.18], [4.675, 7.188, 17.973], [8.8, 3.07, 12.372], [2.049, 6.102, 16.343], [6.227, 1.799, 20.085], [2.116, 8.509, 13.514], [7.039, 3.987, 10.503], [9.108, 1.347, 13.38], [6.004, 6.612, 10.939], [4.849, 4.764, 16.593], [5.208, 8.376, 16.383], [9.425, 4.515, 19.643], [9.186, 1.212, 15.486], [6.866, 9.235, 17.437], [5.875, 8.187, 13.006], [3.309, 1.17, 14.025]]}, "structure_after_r2SCAN": {"cell_angstrom": [10.5, 10.5, 29.0], "elements": "Si O O O O O Si Si Si O O Si O O O O Si O Si O O Si Si O O O Si O O Si O O Si Si O Si O Si O O Si Si Si O O O O O Si O O O O O O O O O Si O O O Si O Si O Si O O O Si O Hf Hf Hf O O O O O O O O O O O O Hf Hf Hf O O Hf Hf Hf O Hf Hf O Hf Hf O O O O O Hf O O O Hf Hf O Hf O O O Hf O Hf O O O O O O O O Hf O O O O O O Hf Hf Hf O Hf O O O O Hg O Zr O Zr O O O O Hg O Zr Hg O Zr O O O Hg O", "tags": "11100010111010010101100000010100011110001100100101010010101101101001010122221122211221111112112221212121112211112111221221111222221221212221112211111111111111111111", "positions_angstrom": [[9.786, 6.35, 10.916], [9.202, 5.4, 9.735], [4.866, 9.761, 9.969], [1.648, 9.165, 5.581], [3.771, 7.743, 5.203], [7.476, 1.032, 5.844], [3.688, 3.745, 12.224], [8.667, 5.42, 8.257], [7.995, 4.167, 11.913], [5.383, 0.011, 12.302], [0.961, 7.653, 14.939], [5.131, 8.196, 5.99], [0.748, 0.967, 13.145], [7.151, 5.95, 8.137], [3.136, 3.356, 7.146], [9.458, 7.945, 10.752], [9.757, 3.975, 6.235], [8.976, 5.54, 12.075], [4.71, 3.02, 7.118], [4.761, 3.012, 11.236], [1.976, 4.473, 9.235], [0.182, 9.459, 6.197], [2.316, 7.725, 5.899], [6.136, 0.165, 7.866], [9.752, 8.157, 5.86], [8.655, 4.036, 7.423], [6.038, 0.501, 6.307], [2.83, 0.406, 11.491], [9.465, 2.635, 5.43], [2.303, 5.682, 10.31], [4.958, 1.707, 6.18], [1.26, 6.576, 5.48], [10.224, 6.617, 6.045], [4.141, 9.941, 11.452], [4.275, 4.022, 13.687], [5.898, 2.801, 10.117], [7.763, 3.837, 15.119], [5.891, 5.716, 7.148], [1.317, 1.88, 8.448], [0.708, 3.971, 6.952], [6.292, -0.075, 9.458], [1.975, 7.246, 16.17], [0.189, 0.71, 8.607], [9.818, 6.382, 7.616], [8.766, 10.086, 12.164], [0.458, 9.828, 7.773], [9.933, 0.17, 5.481], [6.576, 1.344, 10.182], [9.016, 1.282, 6.198], [2.366, 2.83, 12.337], [6.062, 6.858, 5.974], [10.155, 0.092, 10.027], [9.345, 1.273, 7.818], [4.539, 5.926, 8.04], [3.171, 6.993, 9.785], [2.402, 7.455, 7.51], [7.176, 1.547, 13.997], [9.585, 5.311, 5.307], [2.3, 1.271, 12.812], [3.246, 5.134, 11.498], [4.741, 8.423, 7.561], [3.664, 8.5, 12.06], [10.476, 5.263, 18.932], [5.104, 2.772, 8.663], [9.022, 9.544, 10.666], [5.697, 9.625, 5.484], [1.774, 3.389, 8.017], [0.902, 6.211, 10.943], [5.662, 4.224, 6.549], [4.569, 1.389, 18.11], [3.788, 7.325, 8.316], [7.626, 9.53, 9.787], [4.54, 3.864, 23.215], [8.04, 9.117, 23.233], [6.289, 1.2, 22.118], [8.04, 0.085, 21.84], [4.115, 4.361, 18.919], [1.464, -0.106, 16.616], [6.291, 7.822, 23.602], [4.541, 2.611, 21.63], [8.043, 7.866, 21.647], [2.223, 2.371, 17.588], [6.073, 6.542, 14.969], [6.287, 5.012, 23.647], [6.286, -0.234, 23.654], [3.42, 7.833, 15.671], [6.231, 9.117, 19.676], [1.094, 8.331, 19.49], [5.916, 4.654, 14.646], [4.687, 2.628, 19.659], [6.179, 6.579, 19.974], [4.54, 0.084, 21.833], [6.111, 5.104, 18.334], [0.888, 2.466, 19.358], [4.539, 9.118, 23.23], [1.039, 0.085, 21.833], [1.039, 3.866, 23.22], [8.073, 2.597, 19.413], [4.542, 7.864, 21.646], [6.158, 0.042, 18.2], [8.038, 3.864, 23.218], [10.292, 5.813, 17.42], [2.79, -0.232, 23.651], [1.426, 4.472, 18.905], [8.055, 0.858, 17.921], [7.372, 3.375, 17.648], [2.791, 6.454, 22.127], [9.786, 2.572, 23.593], [9.692, 1.48, 20.089], [10.186, 2.15, 17.683], [2.818, 0.269, 18.056], [10.121, 0.122, 17.379], [9.793, 7.824, 23.603], [7.812, 7.885, 19.042], [9.591, 8.918, 18.657], [5.735, 9.194, 14.593], [8.04, 5.34, 21.835], [9.789, 1.203, 22.122], [2.882, 9.364, 19.63], [9.791, 6.455, 22.128], [2.791, 5.013, 23.648], [7.675, 6.264, 17.919], [6.035, 0.871, 16.178], [10.176, 6.582, 19.874], [0.914, 0.17, 18.978], [2.791, 2.573, 23.585], [1.035, 2.612, 21.636], [9.791, -0.232, 23.654], [2.79, 1.201, 22.116], [8.039, 2.612, 21.633], [4.445, 9.387, 17.667], [9.789, 5.013, 23.648], [1.041, 5.337, 21.834], [2.729, 6.89, 20.014], [1.04, 7.863, 21.646], [5.404, 0.6, 14.209], [1.04, 9.119, 23.229], [6.29, 6.455, 22.126], [6.288, 2.57, 23.587], [4.428, 7.933, 19.486], [2.795, 1.672, 19.984], [6.419, 3.838, 19.883], [4.541, 5.337, 21.829], [2.79, 7.825, 23.6], [9.044, 4.939, 16.199], [1.588, 7.81, 17.65], [3.032, 4.204, 17.258], [6.748, 4.581, 12.814], [7.709, 1.956, 16.076], [4.835, 6.748, 17.836], [8.889, 2.87, 12.259], [2.172, 5.619, 16.234], [6.366, 1.318, 19.935], [2.214, 8.186, 13.443], [7.127, 3.881, 10.423], [9.227, 1.158, 13.296], [6.183, 6.464, 10.757], [5.009, 4.301, 16.489], [5.339, 7.976, 16.258], [9.584, 4.028, 19.518], [9.308, 0.848, 15.401], [7.02, 8.798, 17.334], [6.015, 7.912, 12.892], [3.416, 1.015, 13.985]]}, "run_times": ["melt and quench of 2 cells with the learned potential PET-MAD, 64 runs (164 atoms): 2,432 to 6,068 s each on 4 vCPUs (AMD EPYC, Intel Xeon).", "r²SCAN relaxation, 117 runs (164 atoms): 139 to 2,108 s each on 16 vCPUs (AMD EPYC, Intel Xeon).", "HSE06 single point, 2 runs (164 atoms): 415 to 482 s each on 16 vCPUs (AMD EPYC)."]}